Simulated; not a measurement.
{"title": "Selective deposition: Hf(NEtMe)₄ [tetrakis(ethylmethylamido)hafnium] on a layer of the inhibitor butanal on amorphous Si₃N₄ with 4.3 NH₂ and 4.3 NH per nm²", "layer": {"each_molecule_binds_by": "butanal → C₄H₈O*", "note": "The layer is taken as given here, whether or not it would form and last at a process's temperature."}, "notation": "A star marks what is bound to the surface, and an inhibitor's group is written as its formula in square brackets.", "series": [{"series": "Selective deposition: Hf(NEtMe)₄ [tetrakis(ethylmethylamido)hafnium] on a layer of butanal on each surface", "what_changes": "the surface"}, {"series": "Selective deposition: each precursor on a layer of butanal on amorphous Si₃N₄ with 4.3 NH₂ and 4.3 NH per nm²", "what_changes": "the precursor"}, {"series": "Selective deposition: Hf(NEtMe)₄ [tetrakis(ethylmethylamido)hafnium] on a layer of each inhibitor on amorphous Si₃N₄ with 4.3 NH₂ and 4.3 NH per nm²", "what_changes": "the inhibitor"}], "method": {"slab": "The slab was cut from a glass that learned NEP potentials quenched from the melt, and that r²SCAN+rVV10 relaxed to zero stress. Its lower part is held, and the cut bonds there are capped with H. The learned PET-MAD-S 1.6 annealed both the glass and the slab's top, and r²SCAN+rVV10 then chose among several forms. Learned potentials proposed the layer's packing. For this record DFT relaxed all but the 39 held atoms of the slab's 118 (Si₃₁C₄H₃₆N₄₆O), in a periodic cell of 10.73 by 10.87 Å at 87° (1.16 nm²) that is 27.5 Å high.", "dft": "Plane-wave PAW DFT, with a cutoff of 540 eV (around which the plane waves fade out), the Γ point alone, Gaussian smearing of 0.01 eV and a dipole correction. Each gas is one molecule in a box, at the same cutoff. Structures were converged on r²SCAN+rVV10's own forces, to 0.05 eV/Å, or at worst 0.1, unless a doubt says otherwise, by our optimiser, in which a learned potential only chooses the next point. Each energy is then a single point with a search for lower electronic states, magnetic ones included. The values in HSE06-D3(BJ), optB88-vdW and rev-vdW-DF2 are such single points on r²SCAN+rVV10's structures, and not those methods' own minima or saddles.", "search": "The structures were proposed by the potential PET-MAD (PET-MAD-S 1.6, learned from r²SCAN without spin), with D3(BJ) added. For binding, the whole precursor was dropped on the layer from up to 32 starts, and the lowest were briefly annealed with the layer. A reaction's own start counts as bound too, unless the potential's way in to it has a hump that would hinder it. A lower start behind such a hump is noted, or listed as a reaction if it binds by over 1.8 eV. Each search's energies count from the lowest, in DFT, of a few forms of the layer alone, among them any lower one that it had itself made. These reactions were searched, unless a note says otherwise: the sort that is fastest on the clean face and up to two others, at the roomiest places that the layer leaves, and the likeliest of a few sorts of attack on the inhibitor. For each, the precursor was lowered into the layer from up to 32 starts, held with its bonds half made, and annealed. The lowest structures were climbed to saddles, or scanned along those bonds. Where the top was low, the precursor was also drawn back out by stages, to look for a higher point on its way in. DFT then converged the best path's top and its products, but didn't follow the path between them. A saddle has a negative curvature in DFT along the reacting bonds, and may have soft unstable motions besides. Where none was reached, the top is a structure that springs held, without the springs' energy, which can lie above or below the true saddle. Where the way in has a top too, the values are for the one whose free energy at 500 K is estimated to be higher, and each rate takes whichever is higher by its own method and temperature. A second learned potential also annealed some of the best structures, and its structure is used where DFT found that clearly lower. A lower pose or path, or another reaction altogether, may exist.", "states": "All of these are r²SCAN+rVV10's, unless a key names another method. An atom's number is its place in the cell, and a bonded neighbour is any atom within about 1.3 times the sum of the covalent radii, which at a saddle can be a mere contact. Energies count from the surface before the step, with any arriving gas far away. A slab's gap and edges are those of the whole thin slab at its k-points, surface states and underside included, so they aren't the material's own. The dipole is the whole cell's, and is positive where its positive end is on top. The room above a site is the mean distance to the inhibitors' nearest heavy atom from points 1.5, 3 and 4.5 Å above it, each counted up to 6 Å. Positions are those of the precursor and the atoms that hold it, with the vacuum along +z.", "rates": "Rates are by transition-state theory, from each named method's energies on r²SCAN+rVV10's structures, with a value for each temperature. The spread is the range of the methods' logarithms. rev-vdW-DF2 and optB88-vdW are close kin, so their agreement shows little. Gases are ideal, with their translation, rigid rotation, symmetry number and spin. Calculated vibrations are r²SCAN+rVV10's harmonic ones, of the whole molecule and of the surface's light atoms that it engages. A small imaginary one counts as real, and any under 50 cm⁻¹ is raised to that. Estimated vibrations come from a rule of ours, which turns a gas's rigid motions into soft vibrations and is fitted to calculated ones, so their prefactors are only typical ones. On 919 calculated states, most of them outside that fit, it misses the free energy's thermal part by 12% on average (about 13-fold in a rate at 280 °C), and by far more with bulky ligands, so it's shifted to match a like calculated state where there is one. For a bulky precursor that is bonded or reacting on an insulator's layer, that shift instead comes from fits of ours to how tightly its structure is held, made on about 4,000 calculated states. With each face left out in turn, they miss those states' thermal part by 5% on average (about threefold in a rate at 250 °C). They're less sure in the most crowded states, and at a top that is no saddle. Every site is taken to cover 0.2 nm², to match the calculated one, to ignore its neighbours and to trap each molecule that strikes it while it's empty. Desorption follows from that by detailed balance. “At once” marks a constant over kT/h, about 10¹³ s⁻¹, where this theory fails and no spread is given. A reaction's rate is how fast an unreacted site is converted for good, if that were its only reaction. A product can fall back until its by-product leaves, or until a further step uses it up, which is assumed to take a second. Only the time that a site spends unreacted is counted, so a rate can exceed that step's. The rate includes the wait for a molecule, so it can't exceed the collisions, and methods that all reach that limit may still differ on the barrier. Tunnelling, other conformers and a weakly bound molecule's free gliding are left out, so the spread isn't the whole error. These are single steps on an ideal face, and not rates of growth."}, "known_errors": ["This method's transition states missed our check against measurements: r²SCAN+rVV10 put 18 of 19, mostly of small molecules on silicon and metals, lower against the gas than experiments do, and was off by 0.38 eV on average (76% of their mean size, or 3.7 decades in a rate at 250 °C), and rev-vdW-DF2 by 0.30 eV (59%). A second check judged r²SCAN+rVV10's mean errors by pass marks that we fixed beforehand. Its measurements are mostly of small molecules, and its desorptions mostly of weakly bound ones, near 200 K. The 55 free-energy barriers to desorption from metals were 22% off, mostly too high, which passes, but is no better than guessing one value for all (rev-vdW-DF2 was 30% off, mostly too low, and misses). Without Au and Ag r²SCAN+rVV10's error is 32%, which would miss. The 31 on bare oxides and graphite were 18% off, which passes (rev-vdW-DF2 was 29% off, and misses). The 20 prefactors of desorption were 1.5 decades off, mostly too high, which only just passes, but is no better than guessing one value for all. The 16 free-energy barriers to a first reaction on metals were 26% off, mostly too low, which misses (rev-vdW-DF2 was 26% off, mostly too low, and misses). The 14 free-energy barriers to a layer's decomposition on metals were 51% off, mostly too high, which misses, and is no better than guessing one value for all (rev-vdW-DF2 was 50% off, and misses). The worst was four times too high, in a perfect layer that left its fragments no free site, and 3 more layers gave no value. The 10 chances that a precursor reacts at a collision were 4.2 decades off, too high in 8, which misses, and is no better than guessing one value for all (rev-vdW-DF2 was 4.0 decades off, too high in 8, and misses). About half of those references are our estimates from the dose that saturates a face, whereas the calculation is for its best site. The 12 chances that H₂ or CH₄ reacts at a collision with a metal were 1.6 decades off, too high in 12, which passes (rev-vdW-DF2 was 1.0 decades off, too high in 10, and passes). The 43 full layers' densities were 27% off, which misses. On metals the outcome was right for 42 of 43 molecules that react on heating, and 18 of 27 that leave whole, which misses. Another 5 of its slowest cases hadn't ended. No rate was checked for a precursor of Mo, Ru or Hf, on a native oxide, or for any precursor on a layer.", "The layer is one packing in a small periodic cell, on an ideal slab, and a missing molecule repeats in every cell. A real layer has a range of gaps, and boundaries and dirt, and can spread aside to make room. A co-reactant can also change it, as by hydrolysing a silane's remaining ligands. So these numbers don't say whether a real film grows. No barrier in a layer has been checked against a measurement.", "Forty cases on layers were searched again, from another seed and with twice the effort. In r²SCAN+rVV10, 76 bound states moved by 0.06 eV on average (5% of the binding), and three were lower by 0.2 to 0.9 eV. 126 reactions' tops moved by 0.15 eV (13% of their mean distance from the gas's level): 12 were lower by 0.2 to 1.3 eV, and 14 higher by 0.2 to 1.0. So the fastest rate at 250 °C moved over a hundredfold on 17 of 75 faces. Both searches share their potentials and their rules for sites, and can miss the same path.", "Outside the rates, energies are electronic ones, extrapolated to no smearing, with no zero-point, thermal or entropy terms and no spin–orbit coupling. They hold for this slab and coverage, and the slab's size wasn't varied for this case.", "These are calculated steps on ideal slabs, and no forecast of whether or where a film grows, even where the methods agree. A rule that we built on such steps called 22 of 50 published cases of selective deposition rightly (44%), where always saying “no selectivity” gets 25.", "The Si₃N₄ slab isn't in its lowest form. The values here count from the slab as it was prepared, unless they say otherwise."], "doubts": ["This is one patch of 1.2 nm² of one glass, whose sites differ from each other and from other patches'. Its top has tetrahedra that share an edge, which may be unusually reactive."], "on_the_full_layer": {"the_layer_alone": {"room_above_the_roomiest_site_Å": 6.0, "gap_eV": {"r²SCAN+rVV10": 3.91, "HSE06-D3(BJ)": 4.53}, "band_edges_from_the_vacuum_eV": {"r²SCAN+rVV10": {"highest_filled": -4.72, "lowest_empty": -0.81}, "HSE06-D3(BJ)": {"highest_filled": -5.35, "lowest_empty": -0.83}}, "dipole_e_Å": 0.37}, "binding": {"doubts": ["Some of these results are doubtful; see the notes after them."], "value": {"quantity": "adsorption energy of the whole precursor, which is negative where it binds", "eV": {"r²SCAN+rVV10": -1.3, "HSE06-D3(BJ)": -1.42, "optB88-vdW": -1.68, "rev-vdW-DF2": -1.18}, "agreement": "The slab's 4 methods with dispersion agree on the sign, and span 0.50 eV, or 38% of r²SCAN+rVV10's value."}, "held_by": "hydrogen bonding of its N to the face's H", "shortest_distances_Å": {"its N to the face's H": 2.33}, "height_of_its_Hf_above_the_undisturbed_layer's_highest_heavy_atom_Å": -1.1, "bader_charge_of_the_bound_molecule_e": 0.0, "notes_on_the_results": {"doubts": ["The bound precursor comes within 2.8 Å of its periodic image, so its energy includes that contact."]}}, "reactions": [{"sort": "exchange of its NEtMe with the face's N–H", "equation": "N–H* + Hf(NEtMe)₄ → N–Hf(NEtMe)₃* + HNEtMe"}, {"sort": "an attack across the C–N bond that anchors the inhibitor", "equation": "N–[C₄H₈O]* + Hf(NEtMe)₄ → N–Hf(NEtMe)₃* + [C₄H₈O]NEtMe*", "outcome": "DFT converged a saddle. On the way in between the inhibitors, the potential found no hump that lay above both its own top of the reaction and a level 1.1 eV under the gas.", "doubts": ["Some of these results are doubtful; see the notes after them."], "values": [{"quantity": "energy of the saddle, from the layer and the gas apart", "eV": {"r²SCAN+rVV10": 1.33, "HSE06-D3(BJ)": 1.51, "optB88-vdW": 0.89, "rev-vdW-DF2": 1.45}, "agreement": "The slab's 4 methods with dispersion agree on the sign, and span 0.62 eV, or 47% of r²SCAN+rVV10's value."}, {"quantity": "barrier, from the bound precursor to the saddle", "eV": {"r²SCAN+rVV10": 2.63, "HSE06-D3(BJ)": 2.93, "optB88-vdW": 2.57, "rev-vdW-DF2": 2.64}, "agreement": "The slab's 4 methods with dispersion span 0.36 eV, or 14% of r²SCAN+rVV10's value."}, {"quantity": "reaction energy with all the products on the surface, from the layer and the gas apart", "eV": {"r²SCAN+rVV10": -0.19, "HSE06-D3(BJ)": -0.23, "optB88-vdW": -0.49, "rev-vdW-DF2": 0.05}, "agreement": "The slab's 4 methods with dispersion disagree on the sign, and span 0.54 eV, or 284% of r²SCAN+rVV10's value."}], "states": [{"state": "the reaction's top", "energy_eV": 1.33, "lengths_Å": {"C109–N122": 3.22, "Hf119–N72": 2.26, "C109–N72": 2.77, "Hf119–N122": 2.13}, "height_of_its_Hf_above_the_undisturbed_layer's_highest_heavy_atom_Å": -2.1, "bonded_neighbours_Å": {"N72": "H90 1.02, Si69 1.68, Hf119 2.26", "C109": "H118 1.09, O110 1.27, C108 1.47", "Hf119": "N158 2.08, N134 2.13, N146 2.13, N122 2.13, N72 2.26", "N122": "C121 1.44, C123 1.44, Hf119 2.13"}, "bader_charges_e": {"N72": -1.77, "C109": 0.83, "Hf119": 2.5, "N122": -1.22}, "gap_eV": {"r²SCAN+rVV10": 0.67, "HSE06-D3(BJ)": 1.46}, "dipole_e_Å": -0.18}, {"state": "the products on the surface", "energy_eV": -0.19, "lengths_Å": {"C109–N122": 1.48, "Hf119–N72": 2.05, "C109–N72": 2.9, "Hf119–N122": 3.37}, "height_of_its_Hf_above_the_undisturbed_layer's_highest_heavy_atom_Å": -2.4, "bonded_neighbours_Å": {"N72": "H90 1.02, Si69 1.72, Hf119 2.05", "C109": "H118 1.09, O110 1.43, N122 1.48, C108 1.55", "Hf119": "N158 2.04, N72 2.05, N146 2.06, N134 2.08", "N122": "C123 1.46, C121 1.46, C109 1.48"}, "bader_charges_e": {"N72": -1.78, "C109": 0.83, "Hf119": 2.44, "N122": -1.02}, "gap_eV": {"r²SCAN+rVV10": 3.6, "HSE06-D3(BJ)": 4.17}, "dipole_e_Å": 0.42}], "notes_on_the_results": {"doubts": ["Its saddle wasn't followed down to the reactants and the products."]}}], "not_searched": ["The clean face's reaction Hf(NEtMe)₄ → HfC₁₂H₃₂N₄*, with new covalent bonds, with further changes of bonds wasn't searched here."], "rates": {"celsius": [150, 250, 350], "gas_pressure_Pa": 10, "log10_collisions_with_a_site_per_second": [4.1, 4.1, 4.0], "the_whole_molecule": {"vibrations": "estimated", "entropy_of_adsorption_J_per_mol_K_at_250_C_and_1_bar": -241, "desorption": {"log10_prefactor_per_second_at_250_C": 20.4, "arrhenius_activation_energy_eV_at_250_C": {"r²SCAN+rVV10": 1.19, "rev-vdW-DF2": 1.07, "optB88-vdW": 1.56, "HSE06-D3(BJ)": 1.31}, "log10_rate_constant_per_second": {"r²SCAN+rVV10": [6.3, 9.0, 10.8], "rev-vdW-DF2": [7.7, 10.1, 11.8], "optB88-vdW": [1.8, 5.4, 7.8], "HSE06-D3(BJ)": [4.8, 7.8, 9.8], "spread": [5.9, 4.7, 4.0]}}, "log10_share_of_sites_taken_if_it_did_not_react": {"r²SCAN+rVV10": [-2.2, -4.9, -6.8], "rev-vdW-DF2": [-3.6, -6.1, -7.8], "optB88-vdW": [0.0, -1.3, -3.8], "HSE06-D3(BJ)": [-0.8, -3.8, -5.8], "spread": [3.6, 4.8, 4.0]}}, "reactions": [{"equation": "N–H* + Hf(NEtMe)₄ → N–Hf(NEtMe)₃* + HNEtMe"}, {"equation": "N–[C₄H₈O]* + Hf(NEtMe)₄ → N–Hf(NEtMe)₃* + [C₄H₈O]NEtMe*, where the inhibitor's group is in square brackets", "note": "By r²SCAN+rVV10 at 350 °C its product mostly falls back, so its rate rests on the assumed further step, and would be higher if that is quicker.", "vibrations": "estimated", "over_its_transition_state_from_the_bound_molecule": {"log10_prefactor_per_second_at_250_C": 10.2, "log10_rate_constant_per_second": {"r²SCAN+rVV10": [-21.6, -15.5, -11.4], "rev-vdW-DF2": [-21.7, -15.6, -11.5], "optB88-vdW": [-20.9, -15.0, -10.9], "HSE06-D3(BJ)": [-25.2, -18.4, -13.8], "spread": [4.3, 3.4, 2.9]}}, "log10_rate_per_site_per_second_if_it_were_the_only_reaction": {"r²SCAN+rVV10": [-23.7, -20.5, -18.7], "rev-vdW-DF2": [-25.3, -21.7, -20.6], "optB88-vdW": [-20.9, -16.4, -16.2], "HSE06-D3(BJ)": [-26.0, -22.2, -19.7], "spread": [5.1, 5.8, 4.4]}}]}}, "run_times": ["annealing of the layer with the learned potential PET-MAD and D3(BJ) (118 atoms): 681 s on 16 vCPUs (AMD EPYC).", "search for the precursor's poses on the layer with the learned potential PET-MAD and D3(BJ) (167 atoms): 1,270 s on 16 vCPUs (AMD EPYC).", "search for the precursor's reaction in the layer with the learned potential PET-MAD and D3(BJ), 2 runs (167 atoms): 3,840 to 5,112 s each on 16 vCPUs (AMD EPYC).", "r²SCAN+rVV10 relaxation of a molecule in the DFT code, with the learned potential PET-MAD choosing the steps (49 atoms): 53 s on 16 vCPUs (AMD EPYC).", "r²SCAN+rVV10 single point of a molecule in the DFT code, with a search for lower electronic states (49 atoms): 85 s on 16 vCPUs (AMD EPYC).", "r²SCAN+rVV10 relaxation, with the learned potential PET-MAD choosing the steps, 12 runs (118 to 167 atoms): 25 to 308 s each on 16 vCPUs (AMD EPYC, Intel Xeon).", "anneals by molecular dynamics, and relaxations with a learned potential, and not DFT, 4 runs (167 atoms): 120 to 155 s each on one shared H100.", "r²SCAN+rVV10 single point, with a search for lower electronic states, 8 runs (118 to 167 atoms): 45 to 215 s each on 16 vCPUs (AMD EPYC, Intel Xeon).", "r²SCAN+rVV10 search for a saddle in the DFT code, with the learned potential PET-MAD choosing the steps, 3 runs (167 atoms): 64 to 514 s each on 16 vCPUs (AMD EPYC, Intel Xeon).", "r²SCAN+rVV10 relaxation of a molecule in the DFT code, with the learned potential PET-MAD choosing the steps (13 atoms): 47 s on 8 vCPUs (AMD EPYC).", "r²SCAN+rVV10 single point of a molecule in the DFT code, with a search for lower electronic states (13 atoms): 27 s on 8 vCPUs (AMD EPYC).", "rev-vdW-DF2 single point, with a search for lower electronic states, 2 runs (118 atoms): 38 to 93 s each on 16 vCPUs (AMD EPYC, Intel Xeon).", "optB88-vdW single point, with a search for lower electronic states, 2 runs (118 atoms): 30 to 54 s each on 16 vCPUs (AMD EPYC, Intel Xeon).", "HSE06-D3(BJ) single point, with a search for lower electronic states (118 atoms): 13 s on one H200.", "HSE06-D3(BJ) single point, with a search for lower electronic states (118 atoms): 135 s on 16 vCPUs (AMD EPYC).", "rev-vdW-DF2 single point of a molecule in the DFT code, with a search for lower electronic states (49 atoms): 31 s on 16 vCPUs (AMD EPYC).", "optB88-vdW single point of a molecule in the DFT code, with a search for lower electronic states (49 atoms): 30 s on 16 vCPUs (AMD EPYC).", "HSE06-D3(BJ) single point of a molecule in the DFT code, with a search for lower electronic states (49 atoms): 14 s on one H200.", "rev-vdW-DF2 single point of a molecule in the DFT code, with a search for lower electronic states (13 atoms): 25 s on 8 vCPUs (AMD EPYC).", "optB88-vdW single point of a molecule in the DFT code, with a search for lower electronic states (13 atoms): 29 s on 8 vCPUs (AMD EPYC).", "HSE06-D3(BJ) single point of a molecule in the DFT code, with a search for lower electronic states (13 atoms): 34 s on 8 vCPUs (AMD EPYC).", "rev-vdW-DF2 single points on 6 structures in the DFT code, with a search for lower electronic states (167 atoms): 361 s on 16 vCPUs (Intel Xeon).", "optB88-vdW single points on 6 structures in the DFT code, with a search for lower electronic states (167 atoms): 339 s on 16 vCPUs (Intel Xeon).", "HSE06-D3(BJ) single points on 6 structures in the DFT code, with a search for lower electronic states (167 atoms): 3,722 s on 16 vCPUs (Intel Xeon).", "r²SCAN+rVV10 force constants by finite differences in the DFT code, 7 runs (49 to 167 atoms): 132 to 1,581 s each on 16 vCPUs (AMD EPYC, Intel Xeon)."]}